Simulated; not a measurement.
{"formula": "Ba2LaMnTe5", "space_group": "Cmc2_1", "property": "orbital make-up of the electronic states", "method": {"name": "r²SCAN+rVV10, with Löwdin's projections of the states", "program": "our DFT code", "known_error": "In our tests on 61 crystals, our DFT code and VASP agreed within 0.05 eV on a centre and 1 point on a share nine times in ten, but another choice of orbitals often changes a share by 10 to 60% of itself, and typically moves a centre by 0.1 eV, or by 0.3 for an early metal's d and 0.7 for a metal's p."}, "notes": ["Our DFT code projects the states on free atoms' orbitals, made orthogonal by Löwdin's method, and our own script averages over energy, so counts and shares are approximate.", "A shell's centre is the mean energy of the middle 80% of its filled states, over all its element's atoms, and its marks are the means around their 10% and 90% points. Its count includes its share of the bonds, so a formally empty shell has one too.", "Energies are from the valence-band top, and states are counted down to −12 eV, or −17 for Ba 5p, La 5d, Te 5s and Te 5p. A shell may have gaps between its marks, so its centre is a mean and needn't be a level. Weight in a distant band can pull a mark far out, and the centre too.", "The shares of the highest filled and the lowest empty state are means over any states that are degenerate with them. Those within 0.3 eV can differ, since a flatter band nearby can outweigh that state.", "The rest of the states lies in shells that aren't named, such as most elements' outer s, or in no orbital, as between the atoms. Most metals' empty p shells aren't projected on, so their neighbours' counts and shares take in part of that weight.", "The empty d shell of Ba is projected on for the shares, and not for the counts.", "The d shells of Ba and La are wide enough to take in part of the neighbours' states, so their weight in the filled states can be too high.", "The f shell of La is empty in the free atom, so its count is mixed in from other states, and its weight in the filled states depends much on the projection.", "These states are calculated without spin–orbit coupling, which would split Ba 5p and Te 5p.", "The remaining notes are on the crystal's structure and ground state.", "Without a U, the gap in r²SCAN+rVV10 of a compound with moments on an open d shell can be several times too narrow.", "r²SCAN+rVV10 can choose the wrong magnetic order, or give one to a crystal that really has none."], "caution": "The crystal's structure or ground state is in some doubt; see the notes after the results.", "structure": {"cell": {"a": 4.728, "b": 19.282, "c": 14.367}, "sites": [["Ba", "4a", 0, 0.1274, 0], ["Ba", "4a", 0, 0.1182, 0.3399], ["La", "4a", 0, 0.183, 0.6766], ["Mn", "4a", 0, 0.4574, 0.075], ["Te", "4a", 0, 0.0162, 0.6619], ["Te", "4a", 0, 0.3159, 0.3294], ["Te", "4a", 0, 0.3225, 0.0161], ["Te", "4a", 0, 0.3432, 0.6712], ["Te", "4a", 0, 0.5111, 0.9054]], "relaxed_in": "r²SCAN+rVV10", "starting_structure": "a calculated one from the Alexandria database"}, "values": {"filled_shells": {"Ba 5p": {"electrons_per_atom": 6.0, "centre_eV": -12.95, "lower_mark_eV": -13.1, "upper_mark_eV": -12.4}, "La 5d": {"electrons_per_atom": 1.9, "centre_eV": null, "lower_mark_eV": null, "upper_mark_eV": -0.9}, "La 4f": {"electrons_per_atom": 0.2, "centre_eV": -1.02, "lower_mark_eV": -3.4, "upper_mark_eV": -0.2}, "Mn 3d": {"electrons_per_atom": 5.4, "centre_eV": -2.92, "lower_mark_eV": -3.5, "upper_mark_eV": -1.0}, "Te 5s": {"electrons_per_atom": 1.8, "centre_eV": -10.12, "lower_mark_eV": -10.9, "upper_mark_eV": -9.1}, "Te 5p": {"electrons_per_atom": 4.9, "centre_eV": -1.69, "lower_mark_eV": -3.2, "upper_mark_eV": -0.5}}, "shares_within_0.3_eV_of_the_valence_band_top_percent": {"Te 5p": 80, "Mn 3d": 9, "Ba 5d": 5, "La 5d": 2, "La 4f": 2, "Te 5s": 1, "the rest": 3}, "shares_within_0.3_eV_of_the_conduction_band_bottom_percent": {"Te 5p": 75, "La 5d": 6, "Mn 3d": 6, "Ba 5d": 6, "La 4f": 2, "Te 5s": 1, "the rest": 4}, "shares_of_the_highest_filled_state_percent": {"Te 5p": 81, "Mn 3d": 11, "Ba 5d": 5, "La 5d": 1, "the rest": 2}, "shares_of_the_lowest_empty_state_percent": {"Te 5p": 70, "La 5d": 10, "Ba 5d": 7, "Mn 3d": 7, "Te 5s": 1, "La 4f": 1, "the rest": 4}}, "ground_state": {"method": "r²SCAN+rVV10", "program": "our DFT code", "energy_above_hull_meV_per_atom": 73, "magnetic_order": "antiferromagnetic"}, "notes_on_the_results": {"notes": ["Part of La 5d lies far down, among the s bands, which pull its lower mark down to −8.9 eV, and can pull its centre too, which comes out at −2.47 eV, so neither is given as a value.", "The highest energy at which Ba 5p holds most of the states is −12.72 eV, and the next band begins 1.70 eV above that.", "The remaining notes are on the crystal's structure and ground state.", "Against the structure on which the magnetic orders were first compared, the lowest one's relaxation strains the crystal by up to 1.6% and shifts atoms by up to 0.14 Å.", "The ground state's band edges weren't searched for again with spin–orbit coupling, so its gap with that may be too wide."]}, "run_times": {"this_property": ["Our DFT code, r²SCAN+rVV10 single point with density of states, 2 runs (36 atoms, 36 k-points, 144-point k-mesh for the density of states, spin-polarised): 16 to 18 min each on 16 vCPUs (AMD EPYC).", "Of these, the runs added for the analysis of the shells (methods run: r²SCAN+rVV10) used 4.9 vCPU-hours.", "Of these, the runs added for the analysis of the band edges (methods run: r²SCAN+rVV10) used 4.3 vCPU-hours.", "A calculation may also rest on runs that weren't added for it."]}}